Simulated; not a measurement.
{"formula": "Ni2CrTe3", "space_group": "P2_1/m", "property": "one free layer's structure and bands, and the energy to peel it off the crystal", "method": {"name": "r²SCAN+rVV10", "program": "dft", "known_error": "Layers with moments or a Hubbard U are all but untested against measurement, and in our tests of r²SCAN+rVV10 on others its exfoliation energies lay within the wide scatter of measurements for three crystals and 35% under the one measurement for a fourth, and of gapless layers only graphene has been compared, whose work function it put 0.3 eV too low."}, "notes": ["The layer's values leave out spin–orbit coupling.", "The free layer keeps the order of spins that it has within the crystal, though the crystal as a whole is antiferromagnetic, and no other was tried.", "r²SCAN can give a metal moments that the real one lacks, so the layer's may be false, and so may the bands that it has with them.", "The shortest contact between the crystal's layers is Te–Te.", "The layer was relaxed with about 14 Å of vacuum between its images, keeping its symmetry, and wasn't tested for distortions or unstable vibrations. Its cell is converged to about 0.3% by its stress, with any steps made between relaxations in fixed cells.", "The space group and the ground state are the bulk crystal's, as are the sizes of the errors in the later notes, though their warnings about the method hold for the layer too.", "The remaining notes are on the crystal's structure and ground state.", "r²SCAN+rVV10 can give a metal moments that are too large, or that the real one lacks, and can choose the wrong order."], "structure": {"free_layer": {"layer_group_in_its_standard_setting": "p2_1/m11", "cell": {"a": 3.697, "b": 10.614, "gamma": 90.0}, "columns": ["element", "x", "y", "height_Å", "moment_within_its_sphere_μB"], "atoms": [["Ni", 0.75, 0.9624, -0.738, 0.47], ["Ni", 0.25, 0.4149, -0.006, 0.72], ["Ni", 0.75, 0.5851, 0.006, 0.72], ["Ni", 0.25, 0.0376, 0.738, 0.47], ["Cr", 0.75, 0.2071, -0.114, -2.88], ["Cr", 0.25, 0.7929, 0.114, -2.88], ["Te", 0.25, 0.085, -1.831, 0.09], ["Te", 0.75, 0.751, -1.788, 0.16], ["Te", 0.75, 0.4062, -1.704, 0.11], ["Te", 0.25, 0.5938, 1.704, 0.11], ["Te", 0.25, 0.249, 1.788, 0.16], ["Te", 0.75, 0.915, 1.831, 0.09]], "relaxed_in": "r²SCAN+rVV10"}, "bulk_crystal": {"cell": {"a": 7.341, "b": 3.743, "c": 10.023, "beta": 106.15}, "sites": [["Ni", "2e", 0.0428, 0.25, 0.428], ["Ni", "2e", 0.5877, 0.25, 0.0855], ["Cr", "2e", 0.2122, 0.25, 0.7038], ["Te", "2e", 0.5801, 0.25, 0.8311], ["Te", "2e", 0.7256, 0.25, 0.493], ["Te", "2e", 0.945, 0.25, 0.1704]], "relaxed_in": "r²SCAN+rVV10", "starting_structure": "a calculated one from the Alexandria database"}}, "values": {"exfoliation_energy_meV_per_Å2": 24.9, "exfoliation_energy_meV_per_atom": 83, "layer_band_gap_eV": 0.0, "layer_states_at_fermi_level_per_eV_per_atom": 0.45, "layer_work_function_eV": 4.78, "layer_magnetic_order": "ferrimagnetic", "layer_net_moment_μB_per_formula_unit": 1.17, "layer_thickness_between_outermost_nuclei_Å": 3.66, "layer_strain_when_freed_percent": {"least": -1.2, "greatest": -0.3}, "layer_spacing_in_the_crystal_Å": 6.64, "shortest_contact_between_layers_Å": 3.83}, "ground_state": {"method": "r²SCAN+rVV10", "program": "dft", "energy_above_hull_meV_per_atom": 54, "magnetic_order": "antiferromagnetic"}, "run_times": {"this_property": ["r²SCAN+rVV10 single point, 9 runs (spin-polarised): from 26 s (12 atoms, 90 k-points, cell with vacuum) to 10 min (24 atoms, 450 k-points) on 16 vCPUs, summing to 47 min.", "r²SCAN+rVV10 single point (12 atoms, 90 k-points, spin-polarised, cell with vacuum): 2.6 min on 4 vCPUs (Intel Xeon Platinum 8124M).", "r²SCAN+rVV10 single point, 2 runs (24 atoms, 450 k-points, spin-polarised): 13 to 20 s each on one H100 GPU.", "r²SCAN+rVV10 relaxation in a fixed cell, 4 runs (12 atoms, 90 k-points, spin-polarised, cell with vacuum): from 28 s to 48 s (both of those: 5 steps) on 16 vCPUs, summing to 2.6 min.", "r²SCAN+rVV10 single point with band energies (12 atoms, 90 k-points, bands at 130 k-points, spin-polarised, cell with vacuum): 65 s on 16 vCPUs (AMD EPYC).", "Together these used 14 vCPU-hours and 33 s of an H100."]}}